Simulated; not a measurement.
{"formula": "Na2SiAs2", "space_group": "Ibam", "property": "band gap", "method": {"name": "HSE06, without phonons or spin–orbit coupling, but for the values that name the coupling", "program": "dft", "known_error": "In our tests on 150 semiconductors to which it gave 1 to 4 eV, HSE06 missed the measured gap by 0.3 eV on average, and was up to about 1 eV too narrow in ionic ones."}, "notes": ["HSE06's band edges were sought on its k-mesh, at points where the ground state's bands lie at or near their edges, and where its own levels pointed to a narrower gap. So a place that symmetry doesn't fix is usually taken from those bands, and is only rough.", "Coordinates of k are in the reciprocal axes of the conventional cell."], "values": {"band_gap_eV": 1.29, "gap_type": "indirect", "valence_top_at": "near k = (0.55, 0, 0)", "conduction_bottom_at": "near k = (0, 1, 0.22)", "least_direct_gap_eV": 1.64, "least_direct_gap_at": "zone-boundary point k = (0, 1, 0)", "band_gap_with_spin_orbit_eV": 1.29}, "structure": {"cell": {"a": 6.464, "b": 11.812, "c": 6.253}, "sites": [["Na", "8j", 0.1551, 0.3598, 0], ["Si", "4a", 0, 0, 0.25], ["As", "8j", 0.1894, 0.1094, 0]], "relaxed_in": "r²SCAN", "starting_structure": "a calculated one, made by putting other elements into a structure from the Materials Project or the Crystallography Open Database and relaxing it with the learned potential PET-OMat"}, "ground_state": {"method": "r²SCAN", "program": "dft", "energy_above_hull_meV_per_atom": 0, "band_gap_eV": 0.95, "magnetic_order": "none"}, "notes_on_the_results": {"notes": ["Spin–orbit coupling doesn't change the gap in r²SCAN on this structure, and so is taken not to change HSE06's."]}, "run_times": {"this_property": ["HSE06 single point with band energies (10 atoms, 75 k-points, bands at 6 k-points): 32 s on 16 vCPUs (Intel Xeon).", "r²SCAN+SOC single point with band energies (10 atoms, 72 k-points, with a search for the band edges over many further k-points): 8 s on 16 vCPUs (AMD EPYC).", "Together these used 11 vCPU-minutes.", "Of these, the runs added for a study of the band edges with spin–orbit coupling (methods run: r²SCAN+SOC) used 2.1 vCPU-minutes.", "A calculation may also rest on runs that weren't added for it."]}}